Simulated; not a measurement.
{"formula": "SrCaCuO2Cl2", "space_group": "I4mm", "property": "band gap", "method": {"name": "HSE06, without phonons or spin–orbit coupling", "program": "dft", "known_error": "In our tests on nine magnetic oxides of copper, HSE06's gap was always wider than the measured one, by 1.4 eV on average."}, "notes": ["Whether the gap is direct is judged in the zone of the magnetic cell, which is twice as large as the crystal's primitive cell and folds its bands.", "Excitations within a partly filled d shell can absorb light far below this gap.", "The remaining notes are on the crystal's structure and ground state.", "r²SCAN can choose the wrong magnetic order, or give one to a crystal that really has none."], "values": {"band_gap_eV": 2.9, "gap_type": "indirect", "least_direct_gap_eV": 3.69, "sizes_of_the_largest_moments_within_atomic_spheres_μB": {"Cu": 0.67}}, "structure": {"cell": {"a": 3.901, "c": 15.577}, "sites": [["Sr", "2a", 0, 0, 0], ["Ca", "2a", 0, 0, 0.2083], ["Cu", "2a", 0, 0, 0.6126], ["O", "4b", 0, 0.5, 0.1126], ["Cl", "2a", 0, 0, 0.4249], ["Cl", "2a", 0, 0, 0.7877]], "relaxed_in": "r²SCAN", "starting_structure": "a calculated one from the Open Quantum Materials Database"}, "ground_state": {"method": "r²SCAN", "program": "dft", "energy_above_hull_meV_per_atom": 14, "band_gap_eV": 0.66, "magnetic_order": "antiferromagnetic"}, "run_times": {"this_property": ["HSE06 single point with band energies (14 atoms, 36 k-points, bands at 5 k-points, spin-polarised): 58 s on 16 vCPUs (Intel Xeon)."]}}